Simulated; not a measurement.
{"formula": "ZnSc2O4", "space_group": "Fd-3m", "property": "point defect", "of": {"defect": "Mg on Sc's site"}, "method": {"name": "r²SCAN supercell at one k-point, searched from several starting structures in PBEsol, relaxed in VASP, given its energies by single points in our DFT code, corrected for its size, and set against HSE06's band edges", "program": "VASP 6.6.1 for the supercells' structures, with our DFT code for their energies, our DFT code for the band edges and the permittivity, and pydefect 0.10.1 for the correction", "known_error": "Twenty-four acceptors' levels were 0.26 eV from measured ones on average, and mostly too deep, and localised holes were up to 0.8 eV too deep; formation energies were 0.5 eV off for Schottky and Frenkel pairs, nearly all in halides, and a like calculation of neutral oxygen vacancies was 0.8 eV off. All those tests but the oxygen vacancies' had VASP's energies for the supercells, and not our DFT code's. The cells weren't relaxed again in our DFT code, which would usually change the energies only slightly. A capture's relaxation and emission peak are more sensitive to that."}, "notes": ["Charges from +1 to −1 were calculated, in a supercell of 84 atoms whose images lie 10.7 Å apart. There, at one mean-value k-point, away from Γ, VASP relaxed nine defect structures with PBEsol, and then, with r²SCAN, the best at each charge that the defect held. A relaxation stops, often at its first step in the second functional, once it is predicted to gain under 4 meV more in the first or 8 meV in the second, and that gain is counted. One that runs out of steps may have up to 50 meV left. The size correction (after Kumagai and Oba) uses a static permittivity of 15.5.", "The remaining notes are on the crystal's structure and ground state.", "The gap in r²SCAN is typically 20 to 30% too narrow, by our tests."], "caution": "Some of these results are doubtful; see the notes after them.", "values": {"host_band_gap_eV": 4.88, "stable_charges": null, "transition_levels": [{"charges": "0/-1", "above_valence_band_eV": null, "below_conduction_band_eV": null}], "formation_energy_with_fermi_level_at_valence_band_top_eV": {"+1": null, "0": 1.77, "-1": 2.52}, "formation_energy_with_fermi_level_in_mid_gap_eV": 0.08, "growth_for_these_energies": {"favours_the_defect": "most", "chemical_potentials_from_elements_at_0_K_eV": {"Mg": -4.85, "Sc": -7.99}, "in_equilibrium_with": ["the phases into which the crystal would decompose, in its place", "O₂ gas at 1000 K and 1 bar", "solid Sc₂O₃ from the Materials Project", "solid MgO from the Materials Project"]}, "unpaired_electrons": {"0": 1, "-1": 0}, "capture_of_a_carrier": {"charge_before": 0, "captures": "electron", "zero_phonon_line_eV": 4.13, "relaxation_energy_eV": 1.18, "mean_phonon_energy_meV": 54, "huang_rhys_factor": 21.9, "classical_barrier_to_nonradiative_capture_eV": 1.85, "emission_peak_if_radiative_eV": 2.95, "emission_width_at_300_K_eV": 0.67}}, "structure": {"origin_choice": 2, "cell": {"a": 8.727}, "sites": [["Zn", "8a", 0.125, 0.125, 0.125], ["Sc", "16d", 0.5, 0.5, 0.5], ["O", "32e", 0.2587, 0.2587, 0.2587]], "relaxed_in": "r²SCAN", "starting_structure": "a calculated one from the Open Quantum Materials Database"}, "ground_state": {"method": "r²SCAN", "program": "our DFT code", "energy_above_hull_meV_per_atom": 41, "magnetic_order": "none"}, "notes_on_the_results": {"notes": ["Aligned by the mean electrostatic potential, HSE06's valence-band top lies 0.75 eV below r²SCAN's, and its conduction-band bottom 0.47 eV above r²SCAN's, whose gap is 3.66 eV with the supercell's settings. Unless it is said below, a deep level stays put while those edges move, so its depth changes by that edge's shift.", "The formation energies and levels are from single points in our DFT code with r²SCAN, at the same k-point, on the structures that VASP relaxed: the perfect cell's and the defect's at charges of +1 and −1, and also as the trapped hole distorts it. The elements' energies are our DFT code's too, as the chemical potentials are. The structures, the spins, the orbitals that decide which states count and the relaxation that follows a capture are VASP's. So are r²SCAN's own gap and band edges above.", "At the level (0/−1) the hole is localised on a single O (one with 1 Mg, 2 Sc and 1 Zn neighbours). Its energy is taken from the orbital that it empties, in the distorted cell with that orbital filled, since r²SCAN would spread it out, and moves with the valence-band top from r²SCAN to HSE06. It isn't known whether the defect can turn positive, since no starting structure put a second hole into the first one's distortion.", "At a charge of −1, it has 6 O at 2.10 Å, where Sc had 6 O at 2.11 Å. At a charge of 0 the defect has the localised hole. 72% of its orbital is on one O. The O's bond to Zn, of 1.98 Å, lengthens by 0.02 Å, its 2 bonds to Sc, of 2.07 Å, lengthen by 0.17 Å, and its bond to Mg, of 2.11 Å, lengthens by 0.30 Å. The O moves 0.20 Å relative to those neighbours.", "At a charge of +1 it or the atoms near it can rearrange, but the best such structure that was found didn't come out stable: it has 6 O at 1.96 to 2.26 Å, where Sc had 6 O at 2.11 Å, and lies 0.4 Å off the site, and two O have formed a bond of 1.56 Å.", "These energies put the crystal 41 meV per atom above its competing phases of other formulas, so it is taken as level with them, which narrows the chemical potentials' range or fixes them.", "At a charge of 0 the defect can capture an electron from the conduction-band bottom, which frees 4.13 eV. The atoms then move, by 2.3 amu^½ Å in mass-weighted distance, and give 1.18 eV to phonons, so the emission peaks at 2.95 eV. Of that relaxation, 0.32 eV is the correction for the cell's size, mostly for the ions' polarisation beyond it. The motion and its forces are only those within the cell. By the forces that set off that motion, the phonons' mean energy is 54 meV, and so the Huang–Rhys factor is 22. That makes the band 0.59 eV wide at half its height in the cold, and 0.67 eV at 300 K. The two states' parabolas cross 1.8 eV up, which is the classical barrier to capture without light. Any error in HSE06's gap passes into these energies. Stiff modes rule the phonons' mean energy, so the Huang–Rhys factor is a lower bound. In our tests in GaN, this method's emission peaks were 0.15 to 0.9 eV too low.", "O₂ is taken as no richer than at 1000 K and 1 bar, and all else is at 0 K. With the Fermi level less than 2.35 eV below the conduction-band bottom its energy is below zero, so it would form until it had pushed the Fermi level back.", "Only the nearest neighbours are listed, so longer bonds may be left out. HSE06 often makes so wide a gap too narrow, by a few tenths of an eV or, in the widest, by over 2 eV, so levels may lie further from one edge or both than is given, and one just inside the true gap may be missed. The edges' error also passes into the formation energies of charged states, and of those with a shallow or localised carrier.", "With two or more holes, this defect may have a lower structure than the search found, since two O atoms can then bond, and not every pair was tried. So the values that this is likeliest to change aren't given, and the others are for the structures that were found."]}, "run_times": {"this_property": ["Our DFT code, r²SCAN single point, 5 runs: from 3 s (14 atoms, 4×4×4 k-mesh) to 36 s (84 atoms, 1 k-point, charged cell) on 4 vCPUs, summing to 2.3 min.", "Our DFT code, HSE06 single point (14 atoms, 3×3×3 k-mesh): 9 s on 16 vCPUs (AMD EPYC).", "Our DFT code, r²SCAN single point with band energies, 2 runs (14 atoms, 5×5×5 k-mesh): 6 s (bands at 4 k-points) and 9 s (bands at 16 k-points) on 4 vCPUs (Intel Xeon).", "Our DFT code, r²SCAN DFPT Γ-point phonons, permittivity and Born charges with their ground state (14 atoms, 4×4×4 k-mesh, further k-points of its own for the field's response): 87 s on 4 vCPUs (Intel Xeon Platinum 8375C).", "pydefect, finite-size charge corrections, 15 runs: 2 to 6 s each on 4 vCPUs (AMD EPYC), summing to 38 s.", "Its runs, timed or not, include those on the perfect crystal, and any on an element, but not those behind its hull of competing phases."]}}